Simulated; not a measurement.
{"formula": "InSnSe", "space_group": "I4/mmm", "property": "Mössbauer parameters", "of": {"nucleus": "119Sn"}, "method": {"name": "r²SCAN+rVV10", "program": "dft", "known_error": "In our tests its isomer shifts missed 27 measured ones by 0.12 mm/s on average, and its splittings were typically a quarter off, and too large for tin(II)."}, "notes": ["The parameters are for atoms at rest. Velocities are for the γ ray of 23.87 keV. The splitting has the sign of eQVzz, for the excited level's tabulated quadrupole moment Q of −132 mb (Stone, IAEA, INDC(NDS)-0833, 2021). A site's number counts its element's sites in the structure's order.", "The isomer shift is against CaSnO₃ or SnO₂, from the density at the nucleus by a straight line that is fitted to the measured shifts of 27 sites. How well it ranks similar crystals hasn't been tested.", "Spin–orbit coupling is left out, which can move the gradients at and beside In and Sn. In our tests it moved some heavy elements' by next to nothing, and Bi's in Bi₂Se₃ by over half."], "structure": {"cell": {"a": 4.225, "c": 17.394}, "sites": [["In", "4e", 0, 0, 0.1685], ["Sn", "2a", 0, 0, 0], ["Sn", "2b", 0, 0, 0.5], ["Se", "4e", 0, 0, 0.3278]], "relaxed_in": "r²SCAN+rVV10", "starting_structure": "a calculated one from the Alexandria database"}, "values": {"sites": {"Sn1": {"isomer_shift_mm_per_s": 2.22, "quadrupole_splitting_mm_per_s": 0.27, "Vzz_1e21_V_per_m2": -3.2, "asymmetry": 0, "Vzz_axis": "along c (towards a neighbouring In)"}, "Sn2": {"isomer_shift_mm_per_s": 2.64, "quadrupole_splitting_mm_per_s": -2.39, "Vzz_1e21_V_per_m2": 28.9, "asymmetry": 0, "Vzz_axis": "along c (towards a neighbouring Se)"}}, "mean_isomer_shift_mm_per_s": 2.43}, "ground_state": {"method": "r²SCAN+rVV10", "program": "dft", "energy_above_hull_meV_per_atom": 82, "magnetic_order": "none"}, "notes_on_the_results": {"notes": ["At Sn1, a coarser mesh of k-points changes the quadrupole splitting by 0.03 mm/s.", "By Löwdin's projections, Sn1's valence shell holds 1.40 s and 2.65 p electrons, of which the p orbital along the axis of Vzz holds 0.94 electrons, and the two across it 0.85 each on average; Sn2's valence shell holds 1.56 s and 2.25 p electrons, of which the p orbital along the axis of Vzz holds 0.56 electrons, and the two across it 0.85 each on average. These counts move charge from anions to cations, so they compare only between sites with like neighbours, and to about 0.03 electron. In our tests such counts followed large changes of a gradient, but not always those of about 10%. In a few test crystals an s electron was worth about +3.6 mm/s of shift, and a p electron −0.4."]}, "run_times": {"this_property": ["r²SCAN+rVV10 single point with electric field gradients (6 atoms, 2,700 k-points): 14 s on 16 vCPUs (Intel Xeon).", "r²SCAN+rVV10 single point with electric field gradients (6 atoms, 1,125 k-points): 13 s on 4 vCPUs (AMD EPYC).", "r²SCAN+rVV10 single point (6 atoms, 576 k-points): 14 s on 4 vCPUs (AMD EPYC).", "Together these used 5.5 vCPU-minutes."]}}